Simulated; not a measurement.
{"formula": "Ca2Cu2Ga3", "space_group": "C2/m", "property": "Bader charges", "method": {"name": "r²SCAN, with Bader's analysis of the density", "program": "our DFT code", "known_error": "In our tests on over 100 crystals, our DFT code's and VASP's mean charges of an element differed by 0.01 e in the median, and by about 0.3 e at most, in perchlorates, where our DFT code's match a calculation with all the electrons."}, "notes": ["A Bader charge is not an oxidation state: in a salt it's usually smaller, and in an alloy it also counts how the atoms share the space.", "Our own script averages the atoms' charges, and gives any maximum of the density on a bond between two like atoms of a non-metal or metalloid to those atoms.", "Electrons between the atoms, as in an electride, count as an atom's unless the density has a maximum there."], "structure": {"cell": {"a": 10.617, "b": 4.094, "c": 7.146, "beta": 120.89}, "sites": [["Ca", "4i", 0.3615, 0, 0.2336], ["Cu", "4i", 0.3742, 0, 0.8], ["Ga", "2a", 0, 0, 0], ["Ga", "4i", 0.1433, 0, 0.4407]], "relaxed_in": "r²SCAN", "starting_structure": "a calculated one from the Alexandria database"}, "values": {"mean_charges_e": {"Ca": 1.33, "Cu": -0.65, "Ga": -0.45}, "mean_basin_volumes_Å3": {"Ca": 14.8, "Cu": 18.7, "Ga": 22.1}}, "ground_state": {"method": "r²SCAN", "program": "our DFT code", "energy_above_hull_meV_per_atom": 61, "magnetic_order": "none"}, "run_times": {"this_property": ["Our DFT code, r²SCAN single point with Bader charges (7 atoms, 672 k-points): 11 s on 16 vCPUs (AMD EPYC)."]}}